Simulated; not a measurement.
{"formula": "MgCo", "space_group": "Fd-3m", "property": "core-level shift in X-ray photoemission", "of": {"line": "Co 2p", "reference": "CoTe₂, in space group 164"}, "method": {"name": "r²SCAN without spin–orbit coupling, with a core electron lifted to the Fermi level on one atom in a supercell of 24 atoms, and the valence electrons relaxed (ΔSCF). Our own script subtracts the reference crystal's result", "program": "VASP 6.6.1", "known_error": "Our only tests on magnets were ten lines of Fe, Co, Ni, NiO, Co₃Sn₂S₂, CuBi₂O₄ and VN (to which r²SCAN gives moments), of which divalent Cu's lay 1.5 eV below the measured one, and the others from 0.7 below to 0.4 above, while in ionic oxides without moments most lines were about 1 eV too high."}, "notes": ["The sites of Co are numbered as the structure lists them, and a value without a site is the mean over its atoms.", "A positive shift is a higher binding energy than the reference's. The initial-state part is from the level's depth in the ground state, and the screening part is positive where the hole is screened less well than in the reference. Satellites, vibrations and surfaces are left out.", "The level's depth is from the crystal's own cell, and the screening part from two runs of the supercell with the same settings, with the hole and without. There the hole's atom is a species of its own, and the others may have softer PAW files.", "The reference was calculated at its structure as relaxed in r²SCAN+rVV10.", "The remaining notes are on the crystal's structure and ground state.", "r²SCAN puts the magnetic metals Cr, Fe and Co too low in energy beside many of their compounds, so one that has been made can seem unstable, most of all where that element is among its competing phases.", "r²SCAN can give a metal moments that are too large, or that the real one lacks, and can choose the wrong order."], "values": {"binding_energy_from_the_fermi_level_eV": 778.08, "binding_energy_shift_eV": 0.02, "initial_state_part_eV": 0.8, "screening_part_eV": -0.78, "binding_energy_from_the_fermi_level_by_site_eV": {"Co1": 778.35, "Co2": 777.95}, "binding_energy_shift_by_site_eV": {"Co1": 0.29, "Co2": -0.11}, "initial_state_part_by_site_eV": {"Co1": 1.21, "Co2": 0.59}, "screening_part_by_site_eV": {"Co1": -0.92, "Co2": -0.7}, "counted_from": "the Fermi level", "reference_counted_from": "the Fermi level"}, "structure": {"origin_choice": 2, "cell": {"a": 11.351}, "sites": [["Mg", "48f", 0.4256, 0.125, 0.125], ["Co", "16c", 0, 0, 0], ["Co", "32e", 0.2016, 0.2016, 0.2016]], "relaxed_in": "r²SCAN", "starting_structure": "a calculated one from the Materials Project"}, "ground_state": {"method": "r²SCAN", "program": "our DFT code", "energy_above_hull_meV_per_atom": 42, "magnetic_order": "ferromagnetic"}, "notes_on_the_results": {"notes": ["The spins were started in the crystal's ferromagnetic order. The reference, CoTe₂, is calculated with no moments allowed, so any shift includes what the moments themselves do. The calculated moment on Co, if it is real, would split the line into a multiplet. That is left out, since the level is averaged over both spins, so a spectrum's tallest peak may lie elsewhere. The hole changes its atom's valence moment from 2.0 to 0.3 μB at Co1 and from 1.7 to 0.3 μB at Co2. A real line then has satellites, and this is the energy of its best screened part."]}, "run_times": {"this_property": ["VASP, r²SCAN ground state with its core levels, 2 runs: 1.9 min (3 atoms, 3,600 k-points) and 15 min (24 atoms, 6×6×6 k-mesh, spin-polarised) on 16 vCPUs (AMD EPYC).", "VASP, r²SCAN ΔSCF core-level binding energy from a ground state and a core-hole run, 3 runs: from 8.3 min (24 atoms, 4×4×4 k-mesh, spin-polarised) to 18 min (54 atoms, 25 k-points) on 16 vCPUs (AMD EPYC), summing to 37 min.", "Together these used 14 vCPU-hours.", "Its runs, timed or not, include those on its reference."]}}